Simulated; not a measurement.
{"formula": "YWN3", "space_group": "P2_1/m", "property": "point defect", "of": {"defect": "interstitial N"}, "method": {"name": "HSE06 supercell at one k-point, with the atoms held where r²SCAN left them after a search in PBEsol, and corrected for its size", "program": "VASP 6.6.1, with our DFT code for the band gap and the permittivities, and pydefect 0.10.1 for the correction"}, "notes": ["Charges from +3 to −3 were calculated, in a supercell of 80 atoms whose images lie 10.9 Å apart. There, at one mean-value k-point, away from Γ, VASP relaxed 25 defect structures with PBEsol, and then, with r²SCAN, the best at each charge that the defect held. A relaxation stops, often at its first step in the second functional, once it is predicted to gain under 4 meV more in the first or 8 meV in the second, and that gain is counted. One that runs out of steps may have up to 50 meV left. The size correction (after Kumagai and Oba) uses a static permittivity of 13 to 24 by axis.", "VASP then ran HSE06 on seven of the defect's structures and on the perfect cell, with the atoms held. Those are the states that were stable in r²SCAN or might become so, and the hybrid hasn't tested any other charge. The valence-band top is the perfect cell's highest level, moved by r²SCAN's step from its k-point to the true top, and the gap of 2.4 eV is HSE06's by our DFT code. These values leave out spin–orbit coupling, which hardly changes the ground state's gap.", "Only its likeliest places were calculated, so a lower one may have been missed. Only the nearest neighbours are listed, so longer bonds may be left out.", "The remaining notes are on the crystal's structure and ground state.", "The gap in r²SCAN is typically 20 to 30% too narrow, by our tests."], "caution": "Some of these results are doubtful; see the notes after them.", "structure": {"cell": {"a": 5.714, "b": 3.633, "c": 7.924, "beta": 108.28}, "sites": [["Y", "2e", 0.2015, 0.25, 0.3998], ["W", "2e", 0.3847, 0.25, 0.8197], ["N", "2e", 0.0728, 0.25, 0.6539], ["N", "2e", 0.5612, 0.25, 0.6637], ["N", "2e", 0.6324, 0.25, 0.0904]], "relaxed_in": "r²SCAN", "starting_structure": "a calculated one from the Materials Project"}, "values": {"host_band_gap_eV": 2.39, "stable_charges": [3, 1, -1, -3], "further_charges_may_be_stable": true, "transition_levels": [{"charges": "+3/+1", "above_valence_band_eV": 1.0, "below_conduction_band_eV": 1.39}, {"charges": "+1/-1", "above_valence_band_eV": 1.32, "below_conduction_band_eV": 1.06}, {"charges": "-1/-3", "above_valence_band_eV": 2.32, "below_conduction_band_eV": 0.06}]}, "ground_state": {"method": "r²SCAN", "program": "our DFT code", "energy_above_hull_meV_per_atom": 36, "magnetic_order": "none"}, "notes_on_the_results": {"notes": ["As the Fermi level rises through the gap, the defect's charge goes from +3 to +1, then −1, then −3. (+3/+1) lies 1.00 eV above the valence-band top and 1.39 eV below the conduction-band bottom. It takes more than one electron at once (negative U), and there the charge +2 lies 0.11 eV higher. (+1/−1) lies 1.32 eV above the valence-band top and 1.06 eV below the conduction-band bottom. It takes more than one electron at once, but there the charge 0 lies 0.01 eV higher, so near that a negative U isn't shown. (−1/−3) lies 2.32 eV above the valence-band top and 0.06 eV below the conduction-band bottom. It takes more than one electron at once (negative U), and there the charge −2 lies 0.63 eV higher.", "Counting from the valence-band top, the study from r²SCAN's energies, in the same gap, has (+3/+1) at 0.92 eV; (+1/0) at 1.24 eV; (0/−1) at 1.31 eV; (−1/−3) at 2.13 eV.", "At a charge of −3, it has 3 W at 2.13 to 2.20 Å, 3 N at 2.44 to 2.59 Å and 1 Y at 2.46 Å, and 2 N atoms have moved 0.8 to 0.9 Å off their sites. At a charge of −1, it has 1 N at 1.55 Å. At a charge of +1, it has 2 N at 1.40 to 1.69 Å. At a charge of +3, it has 2 N at 1.31 to 1.34 Å, and one N atom has moved 0.7 Å towards it.", "At a charge of +3, HSE06 leaves a force of 1.8 eV/Å, net of any in the perfect cell, on an atom, so that state might gain up to some tenths of an eV by relaxing.", "That near the conduction-band bottom, and at so high a charge, (−1/−3) may not lie in the gap at all, given the error of the correction for the cell's size. The search stops at a charge of +3, though the defect has more electrons to lose. So a level may be missing where the Fermi level is low.", "In r²SCAN another spin lay about as low at a charge of +1. The hybrid wasn't run with that spin, so such a charge may be more stable than it seems here.", "The remaining notes are on the crystal's structure and ground state.", "The crystal lies 36 meV per atom above another structure of this formula, one from our own calculations in space group Pnma."], "on_the_method": {"known_error": "This sort of defect wasn't checked systematically, but donors' levels deeper than 0.1 eV were 0.3 eV from measured ones on average, and anion vacancies' 0.5 eV."}}, "run_times": {"this_property": ["Our DFT code, r²SCAN single point (10 atoms, 60 k-points): 7 s on 4 vCPUs (AMD EPYC).", "Our DFT code, HSE06 single point with band energies (10 atoms, 60 k-points, bands at 1 k-point): 62 s on 16 vCPUs (AMD EPYC).", "Our DFT code, r²SCAN single point with band energies (10 atoms, 120 k-points, bands at 4 k-points): 9 s on 4 vCPUs (AMD EPYC).", "Our DFT code, r²SCAN DFPT Γ-point phonons, permittivity and Born charges with their ground state (10 atoms, 96 k-points, further k-points of its own for the field's response): 36 s on 16 vCPUs (AMD EPYC).", "pydefect, finite-size charge corrections, 36 runs: 2 to 5 s each on 4 vCPUs, summing to 1.8 min.", "Its runs, timed or not, include those on the perfect crystal, and the semilocal search for the defect's structures."]}}